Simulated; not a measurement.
{"formula": "NaCd2ScF8", "space_group": "Cmmm", "property": "band gap", "method": {"name": "HSE06, without phonons or spin–orbit coupling, but for the values that name the coupling", "program": "dft"}, "notes": ["Coordinates of k are in the reciprocal axes of the conventional cell."], "structure": {"cell": {"a": 7.086, "b": 7.132, "c": 6.897}, "sites": [["Na", "2a", 0, 0, 0], ["Cd", "4l", 0, 0.5, 0.2463], ["Sc", "2d", 0, 0, 0.5], ["F", "4g", 0.3057, 0, 0], ["F", "4h", 0.2904, 0, 0.5], ["F", "8n", 0, 0.1898, 0.2848]], "relaxed_in": "r²SCAN", "starting_structure": "a calculated one from the Alexandria database"}, "values": {"band_gap_eV": 6.6, "gap_type": "indirect", "valence_top_at": "zone-boundary point k = (0.5, 0.5, 0)", "conduction_bottom_at": "Γ", "least_direct_gap_eV": 6.63, "least_direct_gap_at": "Γ", "band_gap_with_spin_orbit_eV": 6.59}, "ground_state": {"method": "r²SCAN", "program": "dft", "energy_above_hull_meV_per_atom": 37, "band_gap_eV": 5.19, "magnetic_order": "none"}, "notes_on_the_results": {"notes": ["The gap with spin–orbit coupling is HSE06's, less the 0.01 eV that the coupling takes from the gap in r²SCAN on this structure."], "on_the_method": {"known_error": "In our tests on 19 halides to which it gave over 6 eV, HSE06 was 2 eV narrower than the measured gap on average."}}, "run_times": {"this_property": ["HSE06 single point with band energies (12 atoms, 32 k-points, bands at 1 k-point): 14 s on 16 vCPUs (Intel Xeon).", "r²SCAN+SOC single point with band energies (12 atoms, 72 k-points, with a search for the band edges over many further k-points): 6 s on 16 vCPUs (AMD EPYC).", "Together these used 5.3 vCPU-minutes.", "Of these, the runs added for a study of the band edges with spin–orbit coupling (methods run: r²SCAN+SOC) used 96 vCPU-seconds.", "A calculation may also rest on runs that weren't added for it."]}}